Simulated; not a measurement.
{"material": "NaLuPd6O8", "space_group": "Pm-3 (200)", "method": "Plane-wave PAW DFT in our DFT code, on a perfect, fully ordered crystal, which may really be disordered, or stable only at another pressure or temperature. The main method, r²SCAN, relaxed it at 0 K within its space group, and searched its primitive cell for a lower electronic or magnetic state. Its Fermi surface is in r²SCAN, PBEsol, LAK (the meta-GGA of Lebeda, Aschebrock and Kümmel), HSE06 and r²SCAN with spin–orbit coupling, all from that structure and any moments, with no further search. Spin–orbit coupling is left out unless it's named. The interpolated bands were cut into sheets at a row of energies, for a thermal mean at 295 K, and Chambers's formula was summed over the electrons' semiclassical orbits on them, without magnetic breakdown. Except in any section on phonons, the scattering isn't calculated. Every state is assumed to have either the same mean free path λ or the same relaxation time, whose size then cancels from the weak-field Hall coefficient. In LAK the sheets are the program's coarser ones, since the run with the usual ones failed. The Hall tensors for assumed scattering in r²SCAN, PBEsol, LAK and r²SCAN with spin–orbit coupling, at 295 K, and any bands' parts of them, come instead from further runs, in which our own code summed the weak-field limit of Chambers's formula over the sheets' triangles, with no orbits. Those sheets were cut at the usual accuracy. In PBEsol and r²SCAN with spin–orbit coupling that sum took a denser row of energies, since its terms change sharply with energy.", "definitions": "The Hall tensor R is that of E = (R B) × J, and is negative for electrons. Its mean is a third of its trace. The Hall density is 1/|eR|, from that mean, and counts the carriers only for a single round pocket. ρλ is the resistivity times an equal path, and its mean is that of the mean conductivity. The Hall mobility is the size of the mean R over the mean resistivity, so in an anisotropic metal it mixes directions. It's left out where the anisotropy is extreme, or puts it above the mobility for every choice of axes. The ballistic conductance is per area of the named plane. x lies along a, y in the plane of a and b, and z at right angles to both.", "tests": "Our tests, as shares of a Hall tensor's largest component (or of 0.5e-10 m³/C, if that is more), for assumed scattering: in the main method, finer meshes and sheets moved about 4,000 metals' tensors at 0 K by a median 0.3%, about one in 100 by over 10%, and the worst by 56%. Our own sum over the triangles stands in for the orbits where the usual sheets failed, where ρλ differs over tenfold between directions, or where the tensors at 0 and 295 K lie very far apart. In PBEsol, VASP with BoltzTraP2 repeated 131 cells of up to 8 atoms within a median 2.5% for equal paths and 5% for equal times, though a tenth were over about 20% off, and the worst 73%. The finer settings moved the mean transverse magnetoresistance at 100 T nm by a median 0.3% of itself and up to 20%, where it's over 0.001%. HSE06's k-mesh is twice as coarse as the others', and neither it nor the phonons' meshes were tested.", "lab_check": "Our Hall coefficients missed their lab check, which was fixed beforehand for equal paths. In 15 nonmagnetic compounds at room temperature, two of them silicides and none an aluminide, the main method's differed from the measured ones by a median 59%, with one sign wrong, and 5 of 14 elements' signs were wrong too. For equal times the compounds' differed by 57%, with no sign wrong. With the phonons' own scattering they differed by 39%, with no sign wrong, in the 14 that gave a value. Most of the measurements are of films or were read off figures, and three doubtful ones were left out. Other studies of three of our worst misses, which we looked for only afterwards, differ from those used by up to tenfold and lie nearer to ours, so these figures may overstate our errors up to twofold.", "doubts": ["Some of these results are doubtful; see the notes after them."], "with_the_phonons'_scattering": "Its phonons weren't calculated, so its stability is unchecked too.", "Hall_coefficient_at_295_K_for_assumed_scattering_1e-10_m3_C": {"r²SCAN": {"equal_mean_free_paths": 10.6, "equal_relaxation_times": 27.3}, "PBEsol": {"equal_mean_free_paths": 0.947, "equal_relaxation_times": 27.4}, "LAK": {"equal_mean_free_paths": 24.7, "equal_relaxation_times": 26.1}, "r²SCAN with spin–orbit coupling": {"equal_mean_free_paths": 5.76, "equal_relaxation_times": 6.83}}, "no_result": {"HSE06": "It has a gap, or at least no Fermi surface that could be resolved at 0 K."}, "its_mean_for_equal_paths": {"sign": "All 4 methods with a value have it positive, though they share that assumption.", "range_across_methods_1e-10_m3_C": 23.8, "as_percent_of_their_mean_size": 230.0}, "from_that_mean": {"r²SCAN": {"sign": "as of holes", "Hall_density_1e22_per_cm3": 0.59, "Hall_density_per_atom": 0.0698, "Hall_mobility_for_each_nm_of_path_cm2_V_s": 1.19}, "PBEsol": {"sign": "as of holes", "Hall_density_1e22_per_cm3": 6.59, "Hall_density_per_atom": 0.78, "Hall_mobility_for_each_nm_of_path_cm2_V_s": 0.126}, "LAK": {"sign": "as of holes", "Hall_density_1e22_per_cm3": 0.252, "Hall_density_per_atom": 0.0298, "Hall_mobility_for_each_nm_of_path_cm2_V_s": 2.27}, "r²SCAN with spin–orbit coupling": {"sign": "as of holes", "Hall_density_1e22_per_cm3": 1.08, "Hall_density_per_atom": 0.128, "Hall_mobility_for_each_nm_of_path_cm2_V_s": 0.547}}, "by_band_in_r²SCAN_for_equal_paths": {"about": "The bands near the Fermi level, upwards in energy, but for those with next to no part. Two that a screw axis sticks together on a face of the zone count as one.", "bands": [{"percent_of_the_conductivity": 4.9, "part_of_the_mean_Hall_coefficient_1e-10_m3_C": 8.46}, {"percent_of_the_conductivity": 48.6, "part_of_the_mean_Hall_coefficient_1e-10_m3_C": 53.5}, {"percent_of_the_conductivity": 46.5, "part_of_the_mean_Hall_coefficient_1e-10_m3_C": -51.4}]}, "magnetoresistance": {"about": "The rise of the resistivity in a field, in % and to no finer than 0.001, for equal paths. It depends only on the field times the path. A mean is over fields and currents along x, y and z. These values have no lab check.", "transverse_mean": {"r²SCAN": {"100 T nm": 5.2, "1000 T nm": 140.0}, "PBEsol": {"100 T nm": 4.9, "1000 T nm": 140.0}, "LAK": {"100 T nm": 5.3, "1000 T nm": 140.0}, "r²SCAN with spin–orbit coupling": {"100 T nm": 4.5, "1000 T nm": 150.0}}, "longitudinal_mean": {"r²SCAN": {"100 T nm": 2.0, "1000 T nm": 23.0}, "PBEsol": {"100 T nm": 2.0, "1000 T nm": 26.0}, "LAK": {"100 T nm": 1.8, "1000 T nm": 19.0}, "r²SCAN with spin–orbit coupling": {"100 T nm": 1.4, "1000 T nm": 20.0}}}, "Fermi_surface": {"r²SCAN": {"rho_lambda_1e-16_ohm_m2": 88.5, "mean_speed_1e5_m_s": 2.01, "ballistic_conductance_1e15_S_m2": {"(001)": 0.0803, "(110)": 0.0855, "(111)": 0.0861}}, "PBEsol": {"rho_lambda_1e-16_ohm_m2": 75.1, "mean_speed_1e5_m_s": 2.12, "ballistic_conductance_1e15_S_m2": {"(001)": 0.0949, "(110)": 0.101, "(111)": 0.102}}, "LAK": {"rho_lambda_1e-16_ohm_m2": 109.0, "mean_speed_1e5_m_s": 1.88, "ballistic_conductance_1e15_S_m2": {"(001)": 0.0652, "(110)": 0.0696, "(111)": 0.0698}}, "r²SCAN with spin–orbit coupling": {"rho_lambda_1e-16_ohm_m2": 105.0, "mean_speed_1e5_m_s": 1.83, "ballistic_conductance_1e15_S_m2": {"(001)": 0.0692, "(110)": 0.0716, "(111)": 0.0717}}}, "at_0_K": {"Hall_coefficient_1e-10_m3_C": {"r²SCAN": {"equal_mean_free_paths": -33.4, "equal_relaxation_times": 22.0}, "PBEsol": {"equal_mean_free_paths": -41.9, "equal_relaxation_times": 17.2}, "LAK": {"equal_mean_free_paths": -46.6, "equal_relaxation_times": 36.1}, "HSE06": "It has a gap, or at least no Fermi surface that could be resolved at 0 K.", "r²SCAN with spin–orbit coupling": {"equal_mean_free_paths": -0.344, "equal_relaxation_times": -9.4}}, "largest_change_of_a_component_with_finer_meshes_and_sheets_in_r²SCAN": {"equal_mean_free_paths": {"1e-10_m3_C": 0.066, "percent_of_the_largest_component": 0.2}, "equal_relaxation_times": {"1e-10_m3_C": 0.12, "percent_of_the_largest_component": 0.6}}}, "copper_calculated_likewise": {"Hall_coefficient_at_295_K_1e-10_m3_C": {"with_the_phonons'_scattering": {"r²SCAN": -0.399, "PBEsol": -0.389, "RPBE": -0.477}, "equal_mean_free_paths": {"r²SCAN": -0.357, "PBEsol": -0.358, "LAK": -0.35, "HSE06": -0.375}, "equal_relaxation_times": {"r²SCAN": -0.452, "PBEsol": -0.453, "LAK": -0.444, "HSE06": -0.472}}, "transverse_magnetoresistance_at_100_T_nm_percent": {"r²SCAN": 0.027, "PBEsol": 0.027, "LAK": 0.027, "HSE06": 0.028}}, "structure_in_r²SCAN": {"conventional_cell": {"lengths_A": [5.7418, 5.7418, 5.7418], "angles_deg": [90.0, 90.0, 90.0]}, "primitive_vectors_A": [[5.7418, 0.0, 0.0], [0.0, 5.7418, 0.0], [0.0, 0.0, 5.7418]], "fractional_sites": [["Na", 0.0, 0.0, 0.0], ["Lu", 0.5, 0.5, 0.5], ["Pd", 0.2501, 0.0, 0.5], ["Pd", 0.7499, 0.0, 0.5], ["Pd", 0.5, 0.2501, 0.0], ["Pd", 0.5, 0.7499, 0.0], ["Pd", 0.0, 0.5, 0.2501], ["Pd", 0.0, 0.5, 0.7499], ["O", 0.2615, 0.2615, 0.2615], ["O", 0.7385, 0.7385, 0.2615], ["O", 0.7385, 0.2615, 0.7385], ["O", 0.2615, 0.7385, 0.7385], ["O", 0.7385, 0.7385, 0.7385], ["O", 0.2615, 0.2615, 0.7385], ["O", 0.2615, 0.7385, 0.2615], ["O", 0.7385, 0.2615, 0.2615]]}, "notes_on_the_results": {"doubts": ["It has a gap, or nearly one, in HSE06, so it may be no metal. A hybrid's coarse mesh can open a false gap.", "In r²SCAN its bands' parts of the mean Hall coefficient for equal paths nearly cancel, so unequal scattering could change even its sign.", "In r²SCAN the Hall tensor's terms change sharply with energy, which our row of energies may not resolve, so at 295 K it may be 10% off or more."]}, "run_times": ["r²SCAN relaxation of the crystal, with a search for lower electronic states, in our DFT code (16 atoms): 201 s on 32 vCPUs (AMD EPYC 9755).", "r²SCAN Fermi sheets at 295 K, with their orbits in a magnetic field, in our DFT code (16 atoms): 180 s on 16 vCPUs (Intel Xeon).", "r²SCAN Fermi sheets at 0 K, with their orbits in a magnetic field, in our DFT code, 2 runs (16 atoms): 39 to 69 s each on 16 vCPUs (Intel Xeon).", "PBEsol Fermi sheets at 295 K, with their orbits in a magnetic field, in our DFT code (16 atoms): 162 s on 16 vCPUs (AMD EPYC 9755).", "PBEsol Fermi sheets at 0 K, with their orbits in a magnetic field, in our DFT code (16 atoms): 31 s on 16 vCPUs (AMD EPYC 9755).", "LAK Fermi sheets at 295 K, with their orbits in a magnetic field, in our DFT code, in which at least one calculation stopped for want of memory: 110 s on 16 vCPUs (Intel Xeon).", "LAK Fermi sheets at 295 K, with their orbits in a magnetic field, in our DFT code (16 atoms): 48 s on 16 vCPUs (AMD EPYC 9755).", "LAK Fermi sheets at 0 K, with their orbits in a magnetic field, in our DFT code (16 atoms): 19 s on 16 vCPUs (AMD EPYC).", "HSE06 Fermi sheets at 295 K, with their orbits in a magnetic field, in our DFT code (16 atoms): 190 s on 16 vCPUs (Intel Xeon).", "HSE06 Fermi sheets at 0 K, with their orbits in a magnetic field, in our DFT code (16 atoms): 182 s on 16 vCPUs (Intel Xeon).", "r²SCAN with spin–orbit coupling Fermi sheets at 295 K, with their orbits in a magnetic field, in our DFT code (16 atoms): 221 s on 16 vCPUs (Intel Xeon).", "r²SCAN with spin–orbit coupling Fermi sheets at 0 K, with their orbits in a magnetic field, in our DFT code (16 atoms): 103 s on 16 vCPUs (Intel Xeon).", "r²SCAN Fermi sheets at 295 K, for the sum over their triangles, in our DFT code (16 atoms): 66 s on 16 vCPUs (AMD EPYC).", "PBEsol Fermi sheets at 295 K, for the sum over their triangles, in our DFT code, 2 runs (16 atoms): 57 to 614 s each on 16 vCPUs (AMD EPYC).", "LAK Fermi sheets at 295 K, for the sum over their triangles, in our DFT code (16 atoms): 448 s on 16 vCPUs (Intel Xeon).", "r²SCAN with spin–orbit coupling Fermi sheets at 295 K, for the sum over their triangles, in our DFT code, 2 runs (16 atoms): 225 to 771 s each on 16 vCPUs (AMD EPYC, Intel Xeon)."]}